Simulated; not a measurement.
{"formula": "NaBaNdGe3O9", "space_group": "P2_12_12_1", "property": "relaxed structure and formation energy", "method": {"name": "r²SCAN", "program": "our DFT code", "known_error": "On compounds of trivalent lanthanides with 4f in the core in our tests, it missed measured volumes by 1.5% and five formation enthalpies by 0.1 eV per atom on average. Its competing phases and elements may have used any of our builds. Put on one zero, their energies agreed within 0.13 meV per atom in nine of ten, but about one magnetic run in fifty ended in another state."}, "notes": ["A learned potential took the relaxation's first steps, and DFT finished it. No distortion of lower symmetry was looked for, except any that an order of spins or orbitals brings, so the crystal may be unstable against one.", "The hull is built from a list of measured and predicted phases of these elements, in the same method. Most of those were relaxed by a learned potential and then loosely by DFT, which in a few left the potential's cell as it was.", "A label such as Ge1 counts that element's sites, in the structure's order.", "Our list of phases has no other structure of this formula, so none was compared.", "Nd is calculated as trivalent, with its 4f electrons held in the core, so their moment and levels are left out. Its PAW file is pslibrary's, regenerated with an added f projector that was set by agreement with VASP.", "Holding 4f in the core leaves false steps in formation energy from one lanthanide to the next. In our tests against measurement, and relative to La₂O₃, the sesquioxides in plain r²SCAN are bound too weakly by 0.4 eV for each Pr, 0.25 for Nd and 0.1 for Sm, and too strongly by up to 0.1 for Tb to Er and 0.2 for Tm. Gd's and Lu's, with 4f in the valence, are 0.15 and 0.2 too weak on that scale. The steps are smaller in alloys. The energy above the hull mostly cancels these steps. A frozen 4f shell overstates the lanthanides' contraction. In our r²SCAN tests against measured cells, insulators' volumes were typically 2% too large with Pr or Nd and 1 to 2% too small with Dy to Tm, against 0.5% too large with Y, La or Lu.", "The gap in r²SCAN is usually too narrow, but the 4f levels that are left out, above all Pr's and Tb's, can really lie inside a wide gap, and make the real one narrower still."], "values": {"formation_energy_eV_per_atom": -2.436, "energy_above_hull_meV_per_atom": 0, "band_gap_eV": 4.3, "gap_is_direct": true, "least_direct_gap_eV": 4.3, "density_g_per_cm3": 4.99, "volume_Å3_per_atom": 14.8, "magnetic_order_without_4f_moments": "none", "dimensions_of_bonding": 3, "is_polar": false, "nearest_neighbours_Å": {"Ge–O": 1.71, "Na–O": 2.33, "Nd–O": 2.35, "Ba–O": 2.7}, "neighbours": {"Na": "7 O (6 at 2.33 to 2.77 and 1 at 3.16 Å) and 3 Ge (1 at 3.13, 1 at 3.18 and 1 at 3.21 Å) [1 more O at 3.28 Å]", "Ba": "9 O at 2.70 to 3.40 Å [3 more O at 3.78 to 3.87 Å]", "Nd": "7 O (6 at 2.35 to 2.42 and 1 at 3.05 Å) [2 more O at 3.57 to 3.58 Å]", "Ge1, Ge2 and Ge3": "4 O at 1.71 to 1.81 Å [GeO₄ tetrahedron, angles 100 to 122°]", "O1": "1 Ge at 1.71 Å, 1 Nd at 2.35 Å and 1 Ba at 2.71 Å", "O2": "1 Ge at 1.72 Å, 1 Nd at 2.42 Å, 1 Ba at 2.74 Å and 1 Na at 3.16 Å", "O3": "2 Ge at 1.80 and 1.81 Å (123° apart) and 2 Na at 2.36 and 2.76 Å", "O4": "2 Ge at 1.80 and 1.81 Å (120° apart), 1 Na at 2.77 Å and 1 Nd at 3.05 Å", "O5": "2 Ge at 1.79 and 1.80 Å (121° apart), 1 Na at 2.64 Å and 1 Ba at 3.40 Å", "O6 and O7": "1 Ge at 1.73 Å, 1 Na at 2.33 to 2.40 Å, 1 Nd at 2.38 to 2.41 Å and 1 Ba at 2.81 to 3.00 Å", "O8 and O9": "1 Ge at 1.72 Å, 1 Nd at 2.40 to 2.41 Å and 2 Ba (1 at 2.70 to 2.76 and 1 at 3.09 to 3.11 Å)"}, "shortest_distances_of_other_pairs_Å": {"Ge–Ge": 3.13, "Nd–Ge": 3.48, "Ba–Ge": 3.65, "Na–Nd": 3.71, "Na–Ba": 3.93}, "lowest_mixture_of_other_formulas": [{"formula": "Nd2Ge2O7", "space_group": "P1", "share_of_atoms": 0.367, "formation_energy_eV_per_atom": -2.77, "structure_is_by_analogy": true}, {"formula": "BaGeO3", "space_group": "C2/c", "share_of_atoms": 0.278, "formation_energy_eV_per_atom": -2.502, "structure_is_from": "OQMD"}, {"formula": "Na2GeO3", "space_group": "Cmc2_1", "share_of_atoms": 0.2, "formation_energy_eV_per_atom": -1.948, "structure_is_from": "the Materials Project"}, {"formula": "BaGe4O9", "space_group": "P321", "share_of_atoms": 0.156, "formation_energy_eV_per_atom": -2.097, "structure_is_from": "the Materials Project"}], "energy_above_that_mixture_meV_per_atom": -10}, "measured": ["Measured at an unlisted temperature: a = 5.876 Å, b = 11.688 Å and c = 12.899 Å (Zhurnal Strukturnoi Khimii 32, 90, 1991; COD 1534960). The relaxed volume is 0.2% larger. In the measured cell, the relaxed fractional coordinates put every atom within 0.06 Å of its measured place.", "Measured: volume 14.76 Å³/atom (diffraction)."], "structure": {"cell": {"a": 5.876, "b": 11.685, "c": 12.93}, "sites": [["Na", "4a", 0.0664, 0.2187, 0.3858], ["Ba", "4a", 0.107, 0.8845, 0.4184], ["Nd", "4a", 0.1214, 0.5339, 0.3579], ["Ge", "4a", 0.0985, 0.1418, 0.6375], ["Ge", "4a", 0.1023, 0.4124, 0.6163], ["Ge", "4a", 0.1107, 0.7958, 0.6889], ["O", "4a", 0.0031, 0.5114, 0.53], ["O", "4a", 0.0352, 0.5399, 0.9365], ["O", "4a", 0.1117, 0.2712, 0.5606], ["O", "4a", 0.1166, 0.667, 0.7651], ["O", "4a", 0.1195, 0.9024, 0.7888], ["O", "4a", 0.1318, 0.8793, 0.1867], ["O", "4a", 0.1391, 0.5629, 0.1758], ["O", "4a", 0.1356, 0.3023, 0.8829], ["O", "4a", 0.142, 0.1886, 0.1193]], "relaxed_in": "r²SCAN", "before_relaxation": {"source": "a measured one from the Crystallography Open Database", "space_group": "P2_12_12_1", "cell": {"a": 5.876, "b": 11.688, "c": 12.899}, "sites": [["Na", "4a", 0.0656, 0.2179, 0.3889], ["Ba", "4a", 0.1057, 0.8846, 0.4176], ["Nd", "4a", 0.1185, 0.5347, 0.3593], ["Ge", "4a", 0.0984, 0.142, 0.6382], ["Ge", "4a", 0.1031, 0.4135, 0.6181], ["Ge", "4a", 0.1075, 0.7961, 0.6873], ["O", "4a", 0.003, 0.5131, 0.5309], ["O", "4a", 0.0374, 0.5424, 0.9373], ["O", "4a", 0.1102, 0.2729, 0.562], ["O", "4a", 0.1103, 0.6677, 0.7621], ["O", "4a", 0.1159, 0.9017, 0.7858], ["O", "4a", 0.1284, 0.88, 0.1862], ["O", "4a", 0.1367, 0.5607, 0.1786], ["O", "4a", 0.1412, 0.3048, 0.8841], ["O", "4a", 0.1473, 0.1902, 0.118]]}}, "notes_on_the_results": {"notes": ["Through its 7 O, Na shares a face with 1 Ba, edges with 1 Nd and 4 Ge, and corners with 2 Na, 1 Ba, 2 Nd and 3 Ge. Through its 9 O, Ba shares a face with 1 Na, edges with 2 Ba, 4 Nd and 2 Ge, and corners with 1 Na and 6 Ge. Through its 7 O, Nd shares edges with 1 Na, 4 Ba and 1 Ge, and corners with 2 Na and 6 Ge. Through its 4 O, Ge1 shares edges with 2 Na and 1 Nd, and corners with 1 Na, 2 Ba, 1 Nd and 2 Ge (Ge–O–Ge 120 to 123°). Through its 4 O, Ge2 shares edges with 1 Na and 1 Ba, and corners with 2 Na, 1 Ba, 2 Nd and 2 Ge (Ge–O–Ge 121 to 123°). Through its 4 O, Ge3 shares edges with 1 Na and 1 Ba, and corners with 3 Ba, 3 Nd and 2 Ge (Ge–O–Ge 120 to 121°).", "The formation energy is relative to bcc Na, bcc Ba, double hcp Nd, diamond Ge and O₂ molecules.", "The relaxed crystal is itself among the listed phases, one from the Materials Project, and the Materials Project or the COD lists a sample in its space group.", "No moments survive from a start with parallel spins.", "The band gap is direct, at Γ."]}, "run_times": {"relaxation_and_ground_state": ["The learned potential PET-OMat, first guess at the structure, which DFT may not use (60 atoms): 19 s on 4 vCPUs (AMD EPYC).", "Our DFT code, r²SCAN single point, 2 runs (60 atoms): 44 s (12 k-points, spin-polarised) and 49 s (60 k-points) on 16 vCPUs (AMD EPYC).", "Our DFT code, r²SCAN relaxation (60 atoms, 12 k-points, 7 steps): 32 s on 16 vCPUs (AMD EPYC).", "Our DFT code, r²SCAN single point with band energies, 2 runs (60 atoms, 12 k-points): 34 s (bands at 10 k-points) and 66 s (bands at 50 k-points) on 16 vCPUs (AMD EPYC).", "Together these used 61 vCPU-minutes."]}}